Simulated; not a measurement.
{"formula": "LaNi5", "space_group": "P6/mmm", "property": "a calculation that gave no result", "of": "relaxed structure and ground state", "method": {"name": "PBE0", "program": "dft", "in_general": "The crystal is relaxed with density functional theory in a plane-wave PAW code, using PBE0, a hybrid functional with a quarter of exact exchange, with spin. DFT starts from a learned potential's guess (PET-MAD or PET-OMat) where that lies near the starting structure, and from the starting structure too where the guess goes far. A few collinear magnetic orders are tried wherever a moment survives, and the relaxation keeps the starting symmetry unless such an order lowers it. All this is at 0 K, for perfectly ordered crystals, without zero-point energy, spin–orbit coupling, a Hubbard U or long-range dispersion forces. Here r²SCAN relaxes each crystal first and searches its magnetic orders. PBE0 then relaxes it again on a coarser k-mesh, and its energy is corrected to the usual mesh by the change that r²SCAN shows between the two. In HSE06, where we tested it, that leaves an error of about 2 meV per atom in an insulator, and up to 20 in a metal. Where both functionals give a crystal no moments and a gap of over 0.15 eV, and r²SCAN shows that the coarser mesh displaces its structure, that is corrected in the same way."}, "notes": ["Its times may leave out other runs that it had begun."], "structure": {"relaxed_in": null, "starting_structure": "a measured one from the Crystallography Open Database", "before_relaxation": {"space_group": "P6/mmm", "cell": {"a": 5.013, "c": 3.987}, "sites": [["La", "1a", 0, 0, 0], ["Ni", "2c", "1/3", "2/3", 0], ["Ni", "3g", 0.5, 0, 0.5]]}}, "notes_on_the_results": {"notes": ["The electrons lost their state as the crystal relaxed in PBE0."]}, "run_times": {"this_calculation": ["r²SCAN single point, 10 runs: from 4 s (6 atoms, 150 k-points, spin-polarised) to 51 s (12 atoms, 216 k-points, spin-polarised, light settings) on 4 vCPUs, summing to 3.1 min.", "r²SCAN single point (12 atoms, 240 k-points, spin-polarised, light settings): 25 s on 16 vCPUs (Intel Xeon).", "r²SCAN relaxation (6 atoms, 640 k-points, spin-polarised, 4 steps): 18 s on 4 vCPUs (Intel Xeon 6975P-C).", "r²SCAN single point, 4 runs (6 atoms, 441 k-points, spin-polarised, light settings): 22 to 56 s each on 4 vCPUs (AMD EPYC), summing to 2.3 min.", "r²SCAN single point, 2 runs (12 atoms, spin-polarised): 14 s (245 k-points, light settings) and 39 s (504 k-points) on 16 vCPUs.", "r²SCAN relaxation (12 atoms, 504 k-points, spin-polarised, 5 steps): 7.2 min on 16 vCPUs (Intel Xeon).", "PBE0 single point (6 atoms, 252 k-points, spin-polarised): 14 min on 16 vCPUs (Intel Xeon).", "PBE0 single point (12 atoms, 126 k-points, spin-polarised): 26 min on 32 vCPUs (AMD EPYC).", "PBE0 single point, with its SCF unconverged, 2 runs (6 atoms, 252 k-points, spin-polarised): 57 to 60 s each on 16 vCPUs.", "PBE0 single point, with its SCF unconverged, 2 runs (12 atoms, 126 k-points, spin-polarised): 2.0 to 3.2 min each on 32 vCPUs (AMD EPYC).", "PBE0 relaxation (12 atoms, 126 k-points, spin-polarised, 4 steps): 21 min on 32 vCPUs (AMD EPYC).", "Together these used 35 vCPU-hours."]}}